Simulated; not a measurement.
{"formula": "C18H10Ca2CuO14", "space_group": "P-1", "property": "Bader charges", "method": {"name": "r²SCAN+rVV10, with Bader's analysis of the density", "program": "our DFT code", "known_error": "In our tests on over 100 crystals, our DFT code's and VASP's mean charges of an element differed by 0.01 e in the median, and by about 0.3 e at most, in perchlorates, where our DFT code's match a calculation with all the electrons."}, "notes": ["Sites are numbered by element in the order of the structure's list, and are given only where an element's atoms differ by 0.05 e or more.", "A Bader charge is not an oxidation state: in a salt it's usually smaller, and in an alloy it also counts how the atoms share the space.", "Our own script averages the atoms' charges, and gives any maximum of the density on a bond between two like atoms of a non-metal or metalloid to those atoms.", "The remaining notes are on the crystal's structure and ground state.", "r²SCAN binds monovalent Cu in oxides too weakly against divalent Cu and the metal, by about 0.1 eV for each Cu atom in our test against measurement. So it makes Cu₂O unstable against CuO and Cu, though the real one is stable.", "Without a U, the gap in r²SCAN+rVV10 of a compound with moments on an open d shell can be several times too narrow.", "r²SCAN+rVV10 can choose the wrong magnetic order, or give one to a crystal that really has none."], "caution": "The crystal's structure or ground state is in some doubt; see the notes after the results.", "structure": {"cell": {"a": 6.497, "b": 8.729, "c": 8.873, "alpha": 103.27, "beta": 110.47, "gamma": 92.68}, "sites": [["Ca", "2i", 0.3641, 0.206, 0.4122], ["Cu", "1a", 0, 0, 0], ["H", "2i", 0.0682, 1.0076, 0.6852], ["H", "2i", 0.1077, 0.8347, 0.6096], ["H", "2i", 0.1664, 0.3267, 0.7251], ["H", "2i", 0.3055, 0.5807, 0.2312], ["H", "2i", 0.3355, 0.8329, 0.8753], ["C", "2i", 0.1845, 0.292, 0.0309], ["C", "2i", 0.2099, 0.4377, 0.8212], ["C", "2i", 0.229, 0.4388, 0.9823], ["C", "2i", 0.2524, 0.5792, 0.7827], ["C", "2i", 0.268, 0.5722, 0.6169], ["C", "2i", 0.2904, 0.5817, 0.1058], ["C", "2i", 0.3019, 0.7226, 0.9043], ["C", "2i", 0.3219, 0.7235, 0.0662], ["C", "2i", 0.3754, 0.8746, 0.1978], ["O", "2i", 0.0057, 0.0993, 0.3738], ["O", "2i", 0.1084, 0.161, 0.9157], ["O", "2i", 0.2151, 0.3035, 0.1795], ["O", "2i", 0.2709, 0.4392, 0.5287], ["O", "2i", 0.301, 0.9988, 0.1558], ["O", "2i", 0.2884, 0.7025, 0.578], ["O", "2i", 0.4905, 0.8829, 0.3459]], "relaxed_in": "r²SCAN+rVV10", "starting_structure": "a measured one from the Crystallography Open Database"}, "values": {"mean_charges_e": {"Ca": 1.69, "Cu": 1.23, "H": 0.31, "C": 0.56, "O": -1.27}, "charges_of_unlike_sites_e": {"H1": 0.62, "H2": 0.64, "H3": 0.1, "H4": 0.11, "H5": 0.09, "C1": 1.7, "C2": -0.01, "C3": 0.0, "C4": 0.01, "C5": 1.74, "C6": -0.02, "C7": -0.03, "C8": -0.01, "C9": 1.69, "O1": -1.27, "O2": -1.22, "O3": -1.29, "O4": -1.3, "O5": -1.25, "O6": -1.31, "O7": -1.3}, "mean_basin_volumes_Å3": {"Ca": 12.1, "Cu": 11.0, "H": 4.5, "C": 7.8, "O": 16.4}}, "ground_state": {"method": "r²SCAN+rVV10", "program": "our DFT code", "energy_above_hull_meV_per_atom": 148, "magnetic_order": "ferromagnetic", "kind_of_order_is_decided_in_this_method": false}, "notes_on_the_results": {"notes": ["The remaining notes are on the crystal's structure and ground state.", "The magnetic order is undecided, since the lowest states are too close to rank with confidence."]}, "run_times": {"this_property": ["Our DFT code, r²SCAN+rVV10 single point with Bader charges (45 atoms, 120 k-points, spin-polarised): 1.9 min on 16 vCPUs (AMD EPYC)."]}}